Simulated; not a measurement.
{"defect": "Ga in place of Al", "place": "1.7 Å into the amorphous Al₂O₃ from interface 1, the Ga face, (0001), of Al₀.₂₅Ga₀.₇₅N under Al₂O₃", "stack": "Al₂O₃ on Al₀.₂₅Ga₀.₇₅N(0001)", "series": ["Ga on the Al site of amorphous Al₂O₃ in a stack of Al₂O₃ on Al₀.₂₅Ga₀.₇₅N(0001), by its depth at interface 1, the Ga face, (0001), of Al₀.₂₅Ga₀.₇₅N under Al₂O₃"], "model": "The clean cell has 285 atoms and is 11.5 × 11.5 Å in the plane. It repeats 13 Å of Al₀.₂₅Ga₀.₇₅N and 11 Å of amorphous Al₂O₃, with no vacuum. The cell is a periodic stack of 13 Å of Al₀.₂₅Ga₀.₇₅N(0001), at GaN's r²SCAN lattice in the plane, and 11 Å of amorphous Al₂O₃, of about 3.2 g/cm³. The alloy's Al atoms lie at random, while its band edges are those of an ordered crystal. The channel's two faces have 12 N–Al, 10 Ga–O, 4 Al–O, 3 N–H and 1 Ga–H bonds. The film has just enough oxygen to close every shell. The learned potentials NEP89 and PET-MAD melted the film and cooled it over about 110 ps, with restraints that kept the faces' chosen bonds, the layers and a small dipole, and hindered its crystallising. It was chosen from several such quenches for a clean gap and a weak field in the channel, in r²SCAN, as Al₂O₃ on GaN(0001), whose elements were then changed. r²SCAN made and undid 24 defects in it, to let it settle, and relaxed its atoms and its period. A real interface has many local structures, and this is only one model. The disorder of so small a cell leaves a built-in field of about 0.6 V/nm in the film, in HSE06, which shifts its levels with depth. The Al₂O₃ has partly ordered, following the crystal, with its O in five planes, so it is no true glass, though its band edges are taken as the glass's.", "method": "Plane-wave PAW DFT in our DFT code, with waves that fade out about a cutoff of 510 eV and end at 561, the one k-point (¼, ¼, ¼) and 0.01 eV of Gaussian smearing. The meta-GGA r²SCAN and the screened hybrid HSE06 each relaxed all the atoms, at a fixed lattice. The learned potential PET-MAD, which knows no charge, relaxed 48 starts near this site and proposed 15 forms. Rough neutral single points, and then the relaxed states' orbitals, suggested which charges could be stable with the Fermi level between about -0.4 and 5.1 eV on HSE06's scale below. No charge past ±4 was tried, nor past ±2 in a cell that differs from the clean one only by an O atom or an added H. r²SCAN relaxed the likeliest forms, and some that were built by rule, with the charge 0 or −1. In each charge that it held, it also relaxed any new form among the lowest two that another learned potential found from those forms and 32 or more distortions. That search had two rounds, whose starts and forms are counted together, repeats included. The second had more and other distortions, and handed up to twice as many forms to r²SCAN. HSE06 relaxed the lowest of them and further starts, with the charge 0, −1 or −2. Each charge's lowest state was then solved again, in every functional, with a free spin and a search for lower electronic states. A charge counts only if it stays at the defect. Its periodic images are removed by this study's own solution of Komsa and Pasquarello's model, with a Gaussian charge and a fitted dipole between layers of calculated permittivity, lined up at the far atoms. As a check, HSE06 relaxed each state again in a cell of twice the area, without that search. A layer's band edges are calculated apart, in the same functional on a k-mesh, and lined up by the potential at its inner atoms. They are the bulk material's, and lack a thin layer's confinement, though a monolayer's are those of the lone sheet. A crystal's have r²SCAN's shift from spin–orbit coupling, which nothing else has, and a glass's lie in the tails of its bands. No energy has vibrations or temperature.", "known_errors": "Against 10 measured levels of dangling bonds at Si and SiC under SiO₂, HSE06 was 0.58 eV off on average (28% of the gap). That failed our check, as it did no better between like cases than predicting no change. On Si its +1/0 levels were on average 0.31 eV too low (28%), and its 0/−1 levels 0.13 eV too high (12%). On SiC those of a C adatom over a second-layer C, which may not be the measured centre, were 2.01 eV too high (62%). On the hollow site, which was tried afterwards, its +1/0 level was 0.43 eV too low (13%), and its 0/−1 level 0.92 eV too high (28%). Against 46 measured levels of main-group defects in bulk crystals, placed in the middle of such stacks' channels, HSE06 gave a value for 43, and was 0.13 eV off on average (7% of the gap). That missed our marks, but beat predicting no change between like cases. Against 24 measured levels of transition metals placed likewise, HSE06 was 0.18 eV off on average (13% of the gap). That passed our check. Against 9 measured levels in insulators, which are less surely assigned, HSE06 gave a value for 7, and was 0.54 eV off on average (8% of the insulator's calculated gap), mostly too low. That missed our marks, but beat predicting no change between like cases. Against 36 measured valence offsets at insulators, HSE06 was 0.73 eV off on average (36% of their size), mostly too low. That missed our marks, but beat predicting no change between like cases. HSE06's isotropic hyperfine couplings were a median of 22% from 9 measured ones. That missed our marks, but beat predicting no change between like cases. This stack's HSE06 barrier for holes from Al₀.₂₅Ga₀.₇₅N into amorphous Al₂O₃, at its (0001) face, is 0.77 eV (77%) under the median of 2 laboratories' measurements. This stack's HSE06 barrier for electrons from Al₀.₂₅Ga₀.₇₅N into amorphous Al₂O₃, at its (0001) face, is 0.64 eV (30%) under one laboratory's measurement. A 4×4 k-mesh moved r²SCAN's formation energies of seven defects by up to 0.03 eV (about 1%) in a stack on Si that is 12 Å wide, and a Si vacancy's by 0.18 eV (about 5%) in one of 11 Å. The search for forms had one round unless the method says two, and it can miss a lower one, above all in a glass. After one round, a harder search put some charge over 0.1 eV lower in r²SCAN in 18 of 70 random defects, by 0.55 eV on average (19% of those formation energies) and up to 1.3. After two, a third round did so in 8 of 50 others, by 0.47 eV on average (23% of those formation energies) and up to 1.0. A state with fewer than two unpaired electrons had our DFT code's light search for lower electronic states, and its standard one lowered none of 180 such states. In 139 defects, VASP's r²SCAN levels on the same structures differed by 0.02 eV on average (0.8% of the first layer's HSE06 gap).", "notes": ["The defect may have further levels in its own layer's wider gap, since a charge whose orbital lies in the bands of Al₀.₂₅Ga₀.₇₅N can't be kept on it here.", "A level within about 1 eV of an edge of amorphous Al₂O₃ may be that of a carrier which the glass traps by itself, beside the defect.", "At a level outside the gap of Al₀.₂₅Ga₀.₇₅N, one of the two charges would in time give its carrier to those bands. It stays at the defect here, since this thin cell's gap is wider or its own atoms hold it."], "conventions": "Edges, levels and orbitals count from each functional's own valence edge of Al₀.₂₅Ga₀.₇₅N, where that layer comes nearest to the defect. A formation energy has the Fermi level there, and exchanges atoms with α-Ga and fcc Al. A solid element has its r²SCAN structure, a dense k-mesh, and no spin unless it's Cr, Mn, Fe, Co or Ni. A hybrid's energy for a metal is a doubtful zero, as the program often warned there of an unstable state, and its search lowered Co and Ni by 0.1 to 0.3 eV an atom. Atoms keep their numbers in the clean stack. The near atoms' places count from the defect's centre, with z across the layers. Each is at its periodic image nearest that, so a bond may cross the cell's edge. An IAO charge is an atom's charge in our DFT code's intrinsic atomic orbitals. A distortion includes any shift of whole layers against each other, which so small a cell can exaggerate.", "the_site_in_the_clean_stack_in_HSE06": {"atoms": [{"atom": "Al196", "bonds_angstrom": ["O 1.777", "O 1.830", "O 1.868", "O 1.900", "O 2.205"], "iao_charge": 1.34}]}, "band_edges_eV": {"HSE06": {"Al₀.₂₅Ga₀.₇₅N": {"valence": 0.0, "conduction": 3.71}, "amorphous Al₂O₃": {"valence": -0.36, "conduction": 5.07}}, "HISS": {"Al₀.₂₅Ga₀.₇₅N": {"valence": 0.0, "conduction": 4.6}, "amorphous Al₂O₃": {"valence": -0.58, "conduction": 5.93}}, "TASK": {"Al₀.₂₅Ga₀.₇₅N": {"valence": 0.0, "conduction": 3.67}, "amorphous Al₂O₃": {"valence": -0.21, "conduction": 5.9}}, "r²SCAN": {"Al₀.₂₅Ga₀.₇₅N": {"valence": 0.0, "conduction": 2.89}, "amorphous Al₂O₃": {"valence": -0.1, "conduction": 4.27}}, "G₀W₀ from HSE06, in the bulk crystal, on HSE06's scale, with no like correction to the defect's levels": {"known_error": "G₀W₀'s edges aren't shown to be better than the hybrids'. It has no vertex terms or vibrations, its gap of Si is 1.41 eV, or 26% over the 1.12 measured at room temperature, and a start from r²SCAN made seven crystals' gaps 6 to 15% narrower.", "Al₀.₂₅Ga₀.₇₅N": {"valence": -0.83, "conduction": 3.65}}}, "lowest held charges as the Fermi level rises through the gap of Al₀.₂₅Ga₀.₇₅N": {"HSE06": ["0"], "HISS": ["0"], "TASK": ["0"], "r²SCAN": ["0"]}, "charge_transition_levels": [{"charges": "0/−1", "eV": {"HSE06": 4.71, "HISS": 5.4, "TASK": 4.57}, "against Al₀.₂₅Ga₀.₇₅N": {"over the conduction edge": ["HSE06", "HISS", "TASK"]}, "in_HSE06": {"both_charges_can_be_the_lowest": false, "mass_weighted_distortion_angstrom_root_u": 3.1, "from the edges of Al₀.₂₅Ga₀.₇₅N, eV": {"over_valence": 4.71, "under_conduction": -1.0}, "from the edges of amorphous Al₂O₃, eV": {"over_valence": 5.07, "under_conduction": 0.36}, "at the fixed atoms of charge −1": {"vertical_level_eV": 2.91, "relaxation_energy_eV": 1.8}, "eV in a cell of twice the area": 4.7}}, {"charges": "0/−2", "eV": {"HSE06": 4.18, "HISS": 4.81, "TASK": 3.95}, "against Al₀.₂₅Ga₀.₇₅N": {"over the conduction edge": ["HSE06", "HISS", "TASK"]}, "in_HSE06": {"both_charges_can_be_the_lowest": true, "mass_weighted_distortion_angstrom_root_u": 7.2, "note": "The two charges differ in their bonds, so the distortion and any relaxation energy include that rebonding, which may have a barrier.", "from the edges of Al₀.₂₅Ga₀.₇₅N, eV": {"over_valence": 4.18, "under_conduction": -0.46}, "from the edges of amorphous Al₂O₃, eV": {"over_valence": 4.54, "under_conduction": 0.9}, "eV in a cell of twice the area": 4.18}}, {"charges": "−1/−2", "eV": {"HSE06": 3.64, "HISS": 4.22, "TASK": 3.33}, "against Al₀.₂₅Ga₀.₇₅N": {"in the gap": ["HSE06", "HISS", "TASK"]}, "in_HSE06": {"both_charges_can_be_the_lowest": false, "mass_weighted_distortion_angstrom_root_u": 4.6, "note": "The two charges differ in their bonds, so the distortion and any relaxation energy include that rebonding, which may have a barrier.", "from the edges of Al₀.₂₅Ga₀.₇₅N, eV": {"over_valence": 3.64, "under_conduction": 0.07}, "from the edges of amorphous Al₂O₃, eV": {"over_valence": 4.0, "under_conduction": 1.43}, "at the fixed atoms of charge −2": {"vertical_level_eV": 2.26, "relaxation_energy_eV": 1.38}, "eV in a cell of twice the area": 3.66}}], "U = E(q+1) + E(q−1) − 2E(q), in eV, by q": {"−1": {"HSE06": -1.07, "HISS": -1.18, "TASK": -1.24}}, "charge_states": [{"charge": "0", "formation_energy_eV": {"HSE06": 2.67, "HISS": 2.82, "r²SCAN": 2.76}, "in_HSE06": {"net_spin_moment_mu_B": 0, "atoms": [{"atom": "Ga286", "bonds_angstrom": {"O181": 1.83, "O153": 1.906, "O163": 1.923, "O152": 1.947}, "bond_angles_degrees": [92.5, 100.5, 107.8, 108.0, 118.0, 124.2], "iao_charge": 1.17}], "new_bonds_angstrom": {"O152–Ga286": 1.95, "O153–Ga286": 1.91, "O163–Ga286": 1.92, "O181–Ga286": 1.83}, "largest_move_of_a_host_atom_angstrom": {"within 5 Å": 0.1, "beyond": 0.04}, "included_correction_for_periodic_images_eV": 0.0, "near_atoms_angstrom": {"Ga286": [0.0, 0.0, 0.0], "O181": [0.34, -0.11, 1.79], "O153": [0.64, 1.53, -0.94], "O163": [-1.65, -0.54, -0.82], "O152": [1.42, -1.13, -0.7], "O234": [-0.89, 1.95, 1.0], "Al276": [0.32, 2.89, 0.13], "O225": [-0.07, -2.65, 1.4], "Al209": [-0.65, 1.28, 2.7], "Al148": [-1.56, -0.56, -2.64], "Al213": [2.86, -1.37, 0.32], "O261": [-2.95, 0.48, 1.39], "Al252": [0.03, -1.55, 2.92], "Ga137": [1.57, -1.27, -2.62], "Al199": [-3.28, -0.63, 0.11], "Ga138": [0.71, 1.71, -2.78], "O206": [1.89, 2.68, 1.01]}}, "change of HSE06's formation energy in a cell of twice the area, eV": 0.0, "higher_forms_without_the_electronic_search": {"r²SCAN": [{"eV_higher": 0.21, "net_spin_moment_mu_B": 0, "new_bonds_angstrom": {"O152–Ga286": 1.94, "O153–Ga286": 1.91, "O163–Ga286": 1.93, "O181–Al213": 1.96, "O181–Ga286": 1.89, "O234–Ga286": 2.24}, "broken_bonds_angstrom": {"O181–Al209": 2.94, "Al182–O239": 2.34}}, {"eV_higher": 0.99, "net_spin_moment_mu_B": 0, "new_bonds_angstrom": {"O152–Ga286": 1.97, "O153–Ga286": 1.9, "O163–Ga286": 1.98, "O164–Al276": 1.85, "O181–Ga286": 1.86, "O234–Ga286": 2.16}, "broken_bonds_angstrom": {"O164–Al189": 2.48, "O206–Al276": 3.2, "O267–Al275": 2.63}}]}}, {"charge": "−1", "formation_energy_eV": {"HSE06": 7.38, "HISS": 8.23}, "in_HSE06": {"net_spin_moment_mu_B": 1, "atoms": [{"atom": "Ga286", "bonds_angstrom": {"O181": 1.9, "O152": 2.019, "O153": 2.166, "O163": 2.235}, "bond_angles_degrees": [93.9, 100.2, 109.4, 110.0, 118.9, 119.3], "iao_charge": 0.86}], "new_bonds_angstrom": {"O152–Ga286": 2.02, "O153–Ga286": 2.17, "O163–Ga286": 2.23, "O181–Ga286": 1.9}, "largest_move_of_a_host_atom_angstrom": {"within 5 Å": 0.43, "beyond": 0.09}, "hirshfeld_spins": {"Ga286": 0.36, "O163": 0.13, "O153": 0.09, "O152": 0.07}, "hyperfine_couplings_MHz": [{"atom": "Ga286", "isotope": "Ga-69", "isotropic": 5815.3, "principal_values": [5782.8, 5786.4, 5876.7]}, {"atom": "O163", "isotope": "O-17", "isotropic": -194.5, "principal_values": [-234.0, -174.9, -174.7]}, {"atom": "O152", "isotope": "O-17", "isotropic": -141.7, "principal_values": [-162.3, -131.5, -131.2]}, {"atom": "O153", "isotope": "O-17", "isotropic": -124.7, "principal_values": [-150.0, -112.1, -112.0]}], "localised_orbitals": [{"eV": 3.45, "spin": "up", "filling": 1.0, "share_on_the_near_atoms": 0.86, "largest_shares": {"Ga286": 0.36, "O163": 0.14, "O153": 0.1, "O152": 0.08}}], "included_correction_for_periodic_images_eV": 0.11, "near_atoms_angstrom": {"Ga286": [0.07, -0.03, -0.07], "O181": [0.39, -0.09, 1.81], "O152": [1.53, -1.27, -0.71], "O153": [0.99, 1.73, -0.92], "O163": [-1.89, -0.72, -0.87], "O234": [-0.84, 2.05, 1.02], "Al276": [0.38, 2.96, 0.15], "O225": [-0.05, -2.65, 1.41], "Al209": [-0.63, 1.27, 2.67], "Al148": [-1.57, -0.57, -2.59], "Al213": [2.93, -1.43, 0.32], "O261": [-2.93, 0.49, 1.39], "Al252": [0.04, -1.53, 2.9], "Ga137": [1.56, -1.27, -2.61], "Ga138": [0.72, 1.72, -2.72], "Al199": [-3.35, -0.64, 0.13], "O206": [1.9, 2.77, 1.13]}}, "change of HSE06's formation energy in a cell of twice the area, eV": -0.01}, {"charge": "−2", "formation_energy_eV": {"HSE06": 11.02, "HISS": 12.44}, "in_HSE06": {"net_spin_moment_mu_B": 0, "atoms": [{"atom": "Ga286", "bonds_angstrom": {"O181": 1.964, "O163": 2.223, "O152": 2.233}, "bond_angles_degrees": [96.6, 105.8, 114.7], "iao_charge": 0.57}], "new_bonds_angstrom": {"O152–Ga286": 2.23, "O153–Al214": 1.97, "O163–Ga286": 2.22, "O181–Ga286": 1.96}, "largest_move_of_a_host_atom_angstrom": {"within 5 Å": 1.15, "beyond": 0.19}, "localised_orbitals": [{"eV": 2.74, "spin": "both", "filling": 1.0, "share_on_the_near_atoms": 0.88, "largest_shares": {"Ga286": 0.39, "O163": 0.1, "O152": 0.09, "O153": 0.08}}], "included_correction_for_periodic_images_eV": 0.43, "near_atoms_angstrom": {"Ga286": [0.05, -0.06, -0.16], "O181": [0.31, -0.11, 1.79], "O163": [-1.93, -0.8, -0.85], "O152": [1.51, -1.67, -0.66], "O234": [-0.79, 2.11, 1.01], "O153": [1.53, 2.22, -0.96], "Al209": [-0.62, 1.25, 2.65], "O225": [-0.09, -2.66, 1.44], "Al148": [-1.55, -0.57, -2.55], "Al276": [0.45, 3.04, 0.18], "Ga138": [0.77, 1.68, -2.56], "Ga137": [1.55, -1.31, -2.54], "O261": [-2.92, 0.5, 1.37], "Al252": [0.01, -1.54, 2.9], "Al213": [2.94, -1.5, 0.32], "Al199": [-3.37, -0.65, 0.13], "O206": [1.87, 2.88, 1.26]}}, "change of HSE06's formation energy in a cell of twice the area, eV": 0.0}], "to_add_to_HSE06's_formation_energies_eV": {"with Al from amorphous Al₂O₃ that is in equilibrium with the element O": -7.49}, "charges_tried_and_not_held": {"r²SCAN": {"−1": "an electron lay in the stack's own empty states, wholly or in part"}}, "agreement_of_the_functionals": {"formation_energies_of_one_sign": "3 of 3"}, "run_times": ["r²SCAN relaxation in our DFT code (285 atoms): 55 s on 16 vCPUs (AMD EPYC).", "search of the defect's forms with the learned potential PET-MAD, 2 runs (285 atoms): 153 to 213 s each on 16 vCPUs (Intel Xeon).", "r²SCAN single point with a search for lower states in our DFT code (285 atoms): 111 s on 16 vCPUs (AMD EPYC).", "r²SCAN rough single points on the proposed forms in our DFT code, 3 runs (285 atoms): 109 to 150 s each on 16 vCPUs (AMD EPYC, AMD EPYC 9755, Intel Xeon).", "r²SCAN relaxation in our DFT code, 7 runs (285 atoms): 11 to 18 s each on one H100.", "relaxations with a learned potential, and not DFT, 2 runs (285 atoms): 10 to 17 s each on one shared H100.", "r²SCAN single point with a search for lower states in our DFT code (285 atoms): 13 s on one H100.", "HSE06 relaxation in our DFT code (285 atoms): 322 s on 16 vCPUs (AMD EPYC).", "HSE06 single point with a search for lower states in our DFT code (285 atoms): 36 s on one H200.", "HSE06 relaxation in our DFT code, 6 runs (285 to 570 atoms): 16 to 70 s each on one H100.", "HSE06 single point with a search for lower states in our DFT code, 5 runs (285 atoms): 38 to 68 s each on one H100.", "HISS single point with a search for lower states in our DFT code, 3 runs (285 atoms): 52 to 59 s each on one H100.", "HISS single point with a search for lower states in our DFT code (285 atoms): 59 s on one H200.", "TASK single point with a search for lower states in our DFT code, 3 runs (285 atoms): 15 to 22 s each on one H100.", "TASK single point with a search for lower states in our DFT code (285 atoms): 141 s on 16 vCPUs (AMD EPYC).", "HSE06 relaxation in our DFT code (570 atoms): 31 s on one H200."]}